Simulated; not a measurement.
{"formula": "Cu6AmO8Cl", "space_group": "Fm-3m", "property": "optical response and colour of a metal", "method": {"name": "r²SCAN+U (U = 3 eV on Cu)", "program": "dft", "known_error": "In our tests on 21 metals, its reflectance near 633 nm missed the measured one by 4 percentage points in the median, but by 19 to 28 in copper, TiN and AuAl₂, and in an earlier test by 38 in VN."}, "notes": ["The spectrum is that of independent particles, without local fields or spin–orbit coupling. The free electrons' damping isn't calculated, but taken as 0.1 eV. The transitions between bands are smeared by 0.1 eV, and their lifetimes, which would smooth peaks and dips, are left out.", "A reflectance is a flat surface's at normal incidence, and the colour is that of its mirror reflection in daylight. They and ε are means over polarisations. The film is free-standing and has that mean ε, and the sunlight is AM1.5G. The sphere is far smaller than the wavelength, and a value for a range is a mean over photon energy.", "The remaining notes are on the crystal's structure and ground state.", "Nearly all the compounds of Am from which the hull is built are copies of like elements' compounds, so a missing competing phase is likelier than usual.", "A partly filled 5f shell has several states in r²SCAN, and a calculation can end in one that is up to 0.1 eV per atom above the lowest, with another gap and another ranking of the magnetic orders. In our tests against measurement, r²SCAN bound trivalent americium too weakly, by about 0.8 eV for each Am atom, and tetravalent by 0.4. So it can make americium divalent where it really isn't.", "The ground state's moments on americium are the spins alone, without the orbital moments that spin–orbit coupling brings. In trivalent americium, the usual kind, the orbital moment cancels the spin, so americium may really have no moment.", "r²SCAN puts the filled 5f levels of americium too high and the empty ones too low, which can close a gap, and then makes its magnetic order unreliable.", "r²SCAN+U can choose the wrong magnetic order, or give one to a crystal that really has none."], "caution": "The crystal's structure or ground state is in some doubt; see the notes after the results.", "values": {"unscreened_plasma_energy_of_free_electrons_eV": null, "lowest_plasmon_eV": null, "interband_onset_eV": null, "reflectance_percent": {"450 nm": 24, "550 nm": 23, "633 nm": 23, "650 nm": 23}, "permittivity_at_633_nm": {"ε1": 7.0, "ε2": 3.2}, "interband_ε2": {"0.5 eV": 9.5, "0.75 eV": 5.8, "1 eV": 2.1, "1.25 eV": 0.75, "1.5 eV": 0.67, "2 eV": 3.4, "3 eV": 4.2, "5 eV": 2.7}, "colour_CIELAB": {"L*": 54, "a*": 1, "b*": -1, "C*": 1}, "sunlight_absorbed_by_an_opaque_piece_percent": 79, "daylight_through_a_10_nm_film_percent": 66, "width_of_hyperbolic_range_eV": null, "absorption_of_a_small_sphere_in_water_um2_per_um3": {"400 to 700 nm": 10, "700 to 1350 nm": 3.1}, "mean_interband_ε2_from_800_to_2500_nm": 3.4}, "structure": {"cell": {"a": 9.268}, "sites": [["Cu", "24d", 0, 0.25, 0.25], ["Am", "4a", 0, 0, 0], ["Cl", "4b", 0.5, 0.5, 0.5], ["O", "32f", 0.1433, 0.1433, 0.1433]], "relaxed_in": "r²SCAN+U (U = 3 eV on Cu)", "starting_structure": "a guess, made by putting other elements into another crystal's structure, with its cell estimated from like compounds, by learned potentials and a fit to DFT's volumes"}, "ground_state": {"method": "r²SCAN+U", "program": "dft", "energy_above_hull_meV_per_atom": 0, "magnetic_order": "ferrimagnetic", "kind_of_order_is_decided_in_this_method": false}, "notes_on_the_results": {"notes": ["In this method it is a semimetal, whose few free carriers depend on how the Fermi level is smeared. Their plasma energy comes out about 0.5 eV (0.7 at 35° from a, 0.7 at 45° from c and 0.2 at 55° from b), which is too rough to count as a value, and the plasmon gets none either.", "Up to 8 eV, the mean ε₂ of the transitions between bands has local peaks of 4.8 at 2.8 eV, 4.4 at 3.8 eV and 3.6 at 6.8 eV. It is already over 1 at 0.3 eV, the lowest energy that is looked at, so no onset is given. But it falls under 1 higher up. Counting only energies below 5 eV, it stays there longest from 1.18 eV, and that stretch ends at 1.59 eV.", "Between 0.5 and 5 eV, a small sphere of it in water absorbs with its most prominent peak at 0.90 eV, where its cross-section for each volume is 9.8 μm² per μm³ and ε is −0.19 + 4.1i for the polarisation that absorbs most. By 5 eV that cross-section has risen further, to 28. The sphere's plasmon needs ε₁ near −3.5 and a small ε₂.", "From 0.67 eV to 0.91 eV, ε₁ is negative for one polarisation and positive for another. But to count as hyperbolic it has to be larger in size than ε₂ in both, and no such range is 0.05 eV wide. Within that stretch it comes nearest at 0.76 eV, where ε is −1.2 + 7.7i at 35° from a and 5.9 + 1.2i at 55° from b.", "r²SCAN+U puts the filled d bands of Cu too high, so any transitions from them begin too low, in a true metal by some tenths of an eV. These are the figures of the magnetic order that is given, and can change much with that order. The plasma energy and colour can be far off if the moments are false. Correlation, which makes the electrons of a narrow f band heavier, is left out, so the real plasma energies are probably lower. Its magnetic order, with its orbitals, has less symmetry than the structure, and so adds to any difference between polarisations. Domains, or warmth, would average that part out. r²SCAN+U misplaces the f levels of Am, so the transitions from or to them are unreliable.", "The order of its spins splits polarisations that the structure makes alike, so its contrast between polarisations and any hyperbolic range may owe something to that order, and aren't given as values.", "The remaining notes are on the crystal's structure and ground state.", "The magnetic order is undecided, since the lowest states are too close to rank with confidence.", "In its magnetic order, a distortion strains the crystal by up to 1.5% and shifts atoms by up to 0.05 Å, which is averaged out in the structure that is given.", "The crystal comes out as a metal with its U, which suits insulators: a U favours moments, and an order of charges or orbitals that would open a gap can be missed.", "Spin–orbit coupling takes the ground state's density of states at the Fermi level from 0.15 to 0.10 per eV per atom."]}, "run_times": {"this_property": ["r²SCAN+U single point with independent-particle optics (16 atoms, 8×8×8 k-mesh, 76 empty bands, k·p interpolation between the k-points, spin-polarised): 3.5 h on 16 vCPUs (Intel Xeon)."]}}